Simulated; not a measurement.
{"formula": "AgSbF6", "space_group": "Ia-3", "property": "doping limits", "method": {"name": "r²SCAN supercells of the charged native defects, at one k-point, corrected for their size, and set against HSE06's band edges", "program": "VASP 6.6.1, with our DFT code for the band edges and the permittivity, and pydefect 0.10.1 for the correction", "known_error": "Where two crystals' limits differed by 0.75 eV or more, the one with the lower value had reached the higher measured carrier density in 26 of 26 p-type pairs, mostly against three oxides, and 36 of 47 n-type ones, and in wide gaps the limits can be too hopeful by 0.7 eV or more."}, "notes": ["A limit is the Fermi level at which the first of these native defects costs nothing, and says nothing of whether a dopant dissolves or is shallow. The growth may be as rich in F as the element is at 0 K, and isn't limited by the hot gas.", "The remaining notes are on the crystal's structure and ground state.", "r²SCAN puts Cu's and Ag's filled d levels too high, so such a compound's gap is typically 1 to 2 eV too narrow, and can close.", "With spin–orbit coupling a gap in r²SCAN is usually too narrow, so it needn't be nearer the real one than the gap without."], "caution": "The crystal's structure or ground state is in some doubt; see the notes after the results.", "structure": {"cell": {"a": 9.72}, "sites": [["Ag", "8a", 0, 0, 0], ["Sb", "8b", 0.25, 0.25, 0.25], ["F", "48e", 0.1039, 0.1361, 0.3118]], "relaxed_in": "r²SCAN", "starting_structure": "a measured one from the Crystallography Open Database"}, "values": {"host_band_gap_eV": 3.73, "p_type_limit_above_valence_band_eV": null, "n_type_limit_below_conduction_band_eV": null, "growth_for_these_limits": "the best for each doping"}, "ground_state": {"method": "r²SCAN", "program": "our DFT code", "energy_above_hull_meV_per_atom": 0, "magnetic_order": "none"}, "notes_on_the_results": {"notes": ["The limits are from vacancies of Ag, Sb and F; the vacancy of a whole SbF₆ ion; interstitial Ag, Sb and F; the antisites F on Ag, F on Sb, Ag on F, Sb on F, Sb on Ag and Ag on Sb. Net charges are in brackets, with any spin. With its electrons paired, each is taken at its usual charges, or, if it has none, at growing charges of both signs, up to one that is too great for it, and beyond 4 only as far as its ions' full charges lead. Unpaired electrons are tried where one of those states has a level for them. A listed state needn't be the defect's stable one anywhere in the gap, and at a high charge may include carriers that the host traps beside it. No molecular ion was calculated as an interstitial. The supercell has 64 atoms, and its images lie 9.7 Å apart. There, at one mean-value k-point, away from Γ, VASP relaxed 75 defect structures with PBEsol, and then, with r²SCAN, each defect's best at each charge that it held. A relaxation stops, often at its first step in the second functional, once it is predicted to gain under 4 meV more in the first or 8 meV in the second, and that gain is counted. One that runs out of steps may have up to 50 meV left. The size correction (after Kumagai and Oba) uses a static permittivity taken as 10.2. In our DFT code's perturbation theory with r²SCAN a polar vibration is too near zero in frequency to fix the permittivity, and that vibration is taken as real and very soft.", "Aligned by the mean electrostatic potential, HSE06's valence-band top lies 1.08 eV below r²SCAN's, and its conduction-band bottom 0.55 eV above r²SCAN's, whose gap is 2.10 eV with the supercell's settings. These values leave out spin–orbit coupling, which narrows the ground state's gap by 0.15 eV. HSE06 can make a gap this wide too narrow, and both limits too hopeful. In our tests the limits were up to 0.7 eV too hopeful in main-group oxides and nitrides, and the gaps fell shortest in salts, while those of titanates and a tantalate were about right. The chemical potentials are bounded by the crystal's competing phases, calculated in our DFT code with r²SCAN at 0 K. Any lower form of its own formula is ignored.", "p-type limit: not settled, since the whole cell rearranged around interstitial F (+) and F on Sb (2+), which might pin first. The structures that did settle put it at −0.25 eV or more, counted from the valence-band top into the gap. Only with the Fermi level at that value would interstitial Ag (+) cost nothing. This is with chemical potentials, counted from the elements at 0 K, of −1.80 eV for Ag, −9.44 eV for Sb and −1.09 eV for F, in equilibrium with solid Ag₃Sb₄F₂₄ from the Materials Project and solid AgF₂ from the Materials Project.", "In that growth, with the Fermi level at the valence-band top, the formation energies, in the order in which the donors would pin it, are 0.25 eV for interstitial Ag (+), 0.61 eV for the SbF₆ vacancy (+), 2.09 eV for Ag on F (2+), 1.32 eV for the F vacancy (+), 4.91 eV for interstitial Sb (3+), 7.20 eV for Sb on F (4+), 3.69 eV for Sb on Ag (2+), 3.05 eV for Ag on F (+, spin 1/2) and 5.96 eV for Sb on Ag (+, spin 1/2). For interstitial Sb (5+), Sb on F (2+) and a lower form of Sb on Ag (2+) there is only a rough estimate from PBEsol, by which each would pin the Fermi level later. Interstitial Ag (+) has 6 F at 2.35 to 2.57 Å and 1 Ag at 2.65 Å, and one Ag atom has moved 1.3 Å away from it.", "n-type limit: not settled, since a calculation gave no energy for Ag on Sb (2−), which might pin first. The structures that did settle put it at 0.78 eV or more, counted from the conduction-band bottom into the gap. With the Fermi level at that value, the Ag vacancy (−) costs nothing. This is with chemical potentials, counted from the elements at 0 K, of 0.00 eV for Ag, −1.96 eV for Sb and −2.64 eV for F, in equilibrium with elemental Ag and solid Sb₂F₇ from the Materials Project.", "In that growth, with the Fermi level at the conduction-band bottom, the formation energies, in the order in which the acceptors would pin it, are −0.78 eV for the Ag vacancy (−), −0.20 eV for the F vacancy (−), 0.05 eV for interstitial F (−), 3.14 eV for Ag on Sb (4−, spin 1), 2.71 eV for Ag on Sb (3−, spin 1/2), 3.66 eV for F on Ag (4−), 2.61 eV for F on Ag (2−), 6.51 eV for F on Sb (3−, spin 3/2), 2.71 eV for F on Ag (−, spin 1/2), 7.57 eV for F on Sb (2−, spin 1) and 9.38 eV for F on Sb (−, spin 1/2). Where a defect costs more at a greater charge, by these energies it never takes that charge with the Fermi level in the gap. For the Sb vacancy (5−), a lower form of F on Ag (2−), a lower form of F on Sb (2−, spin 1), F on Sb (4−), Sb on F (2−) and Sb on F (4−) there is only a rough estimate from PBEsol, by which each would pin the Fermi level later. Around the Ag vacancy (−), its 6 nearest F (at first 2.47 Å away) move about 0.05 Å outwards.", "Interstitial Sb (2+), F on Ag (2+), F on Ag (+), F on Sb (4+), Ag on F (4+), Ag on F (3+), Sb on F (6+), Sb on F (3+), Sb on F (5+), Sb on Ag (4+) and Sb on Ag (3+) are left out, since each doesn't hold that charge here, and takes electrons from the valence band or from distant atoms. F on Ag (3−), F on Sb (6−), Ag on F (2−) and Ag on F (−) are left out, since each doesn't hold that charge here, and gives electrons to the conduction band or to distant atoms. Whether a defect holds a charge was tested only in PBEsol or r²SCAN, so a state that is left out might be held with the Fermi level between r²SCAN's band edge and HSE06's. A hole or an electron in a wide orbital that is made of a band's own states is taken to move with that band's edge from r²SCAN to HSE06. The formation energies above include that change, which is 0.55 eV for Ag on Sb (4−, spin 1).", "The remaining notes are on the crystal's structure and ground state.", "Learned potentials relaxed some other structures of this formula and put them higher, and DFT didn't calculate them, so one may still be lower.", "The ground state's band edges weren't searched for again with spin–orbit coupling, so its gap with that may be too wide."]}, "run_times": {"this_property": ["Our DFT code, r²SCAN single point (32 atoms, 5×5×5 k-mesh): 13 s on 16 vCPUs (Intel Xeon).", "Our DFT code, HSE06 single point (32 atoms, 3×3×3 k-mesh): 46 s on 16 vCPUs (Intel Xeon).", "Our DFT code, r²SCAN single point with band energies (32 atoms, 4×4×4 k-mesh, bands at 4 k-points): 21 s on 4 vCPUs (Intel Xeon).", "Our DFT code, r²SCAN DFPT Γ-point phonons, permittivity and Born charges with their ground state (32 atoms, 32 k-points, further k-points of its own for the field's response): 2.2 min on 16 vCPUs (AMD EPYC).", "pydefect, finite-size charge corrections, 97 runs: 1 to 3 s each on 4 vCPUs, summing to 3.5 min.", "Our DFT code, r²SCAN DFPT permittivity and Born charges with their ground state (32 atoms, 32 k-points, further k-points of its own for the field's response): 36 s on 16 vCPUs (AMD EPYC).", "Our DFT code, RPA@r²SCAN dielectric matrix at one q-point with its ground state (32 atoms, 1 k-point, 1,915 empty bands, 150 eV screening cutoff): 79 s on 16 vCPUs (Intel Xeon).", "Our DFT code, DD-RSH-CAM single point (32 atoms, 3×3×3 k-mesh): 65 s on 16 vCPUs (Intel Xeon).", "Its runs, timed or not, include those on the perfect crystal, and any on an element, but not those behind its hull of competing phases."]}}